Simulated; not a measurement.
{"formula": "Mg2SnS", "space_group": "R-3m", "property": "relaxed structure and formation energy", "method": {"name": "r²SCAN", "program": "dft", "known_error": "On compounds other than oxides and halides in our tests, it missed measured formation enthalpies by 0.06 eV per atom and volumes by 1.6% on average. Its competing phases and elements may have used any of our builds. Put on one zero, their energies agreed within 0.13 meV per atom in nine of ten, but about one magnetic run in fifty ended in another state."}, "notes": ["A learned potential took the relaxation's first steps, and DFT finished it. No distortion of lower symmetry was looked for, except any that an order of spins or orbitals brings, so the crystal may be unstable against one.", "The values with spin–orbit coupling rest on a further run, with no atom moved. All the others leave it out.", "The hull is built from a list of measured and predicted phases of these elements, in the same method. Most of those were relaxed by a learned potential and then loosely by DFT, which in a few left the potential's cell as it was.", "The states at the Fermi level are averaged over about 0.1 eV.", "The formation energy is relative to hcp Mg, grey Sn and orthorhombic S₈.", "Our list of phases has no other structure of this formula, so none was compared."], "values": {"formation_energy_eV_per_atom": -0.856, "energy_above_hull_meV_per_atom": 80, "cohesive_energy_eV_per_atom": 3.27, "band_gap_eV": 0.0, "states_at_fermi_level_per_eV_per_atom": 0.12, "unenhanced_sommerfeld_coefficient_mJ_per_K2_per_mol_of_atoms": 0.29, "density_g_per_cm3": 3.94, "volume_Å3_per_atom": 21.01, "magnetic_order": "none", "formation_energy_with_spin_orbit_eV_per_atom": -0.856, "band_gap_with_spin_orbit_eV": 0.0, "states_at_fermi_level_with_spin_orbit_per_eV_per_atom": 0.12, "dimensions_of_bonding": 3, "is_polar": false, "nearest_neighbours_Å": {"Mg–S": 2.57, "Mg–Sn": 3.04}, "neighbours": {"Mg": "3 S at 2.57 Å and 3 Sn at 3.04 Å", "Sn": "6 Mg at 3.04 Å and 6 Sn at 3.61 Å [distorted cuboctahedron]", "S": "6 Mg at 2.57 Å [SMg₆ octahedron]"}, "shortest_distances_of_other_pairs_Å": {"Mg–Mg": 3.61}, "lowest_mixture_of_other_formulas": [{"formula": "MgS", "space_group": "Fm-3m", "share_of_atoms": 0.5, "formation_energy_eV_per_atom": -1.677, "structure_is_from": "the Materials Project"}, {"formula": "Mg2Sn", "space_group": "Fm-3m", "share_of_atoms": 0.375, "formation_energy_eV_per_atom": -0.26, "structure_is_from": "the Materials Project"}, {"formula": "Sn", "share_of_atoms": 0.125}], "energy_above_that_mixture_meV_per_atom": 80}, "structure": {"cell": {"a": 3.613, "c": 22.304}, "sites": [["Mg", "6c", 0, 0, 0.2343], ["Sn", "3a", 0, 0, 0], ["S", "3b", 0, 0, 0.5]], "relaxed_in": "r²SCAN", "before_relaxation": {"source": "a calculated one from the Alexandria database", "space_group": "R-3m", "cell": {"a": 3.627, "c": 22.529}, "sites": [["Mg", "6c", 0, 0, 0.2341], ["Sn", "3a", 0, 0, 0], ["S", "3b", 0, 0, 0.5]]}}, "notes_on_the_results": {"notes": ["Through its 3 S, Mg shares edges with 3 Mg, and corners with 9 Mg (Mg–S–Mg 89 to 180°). That count leaves out Sn.", "The relaxed crystal is itself among the listed phases, one from Alexandria.", "No moments survive from a start with parallel spins."]}, "run_times": {"relaxation_and_ground_state": ["The learned potential PET-MAD, first guess at the structure, which DFT may not use (4 atoms): 10 s on 4 vCPUs (AMD EPYC).", "r²SCAN single point, 3 runs (4 atoms): from 5 s (100 k-points, spin-polarised) to 6 s (400 k-points, light settings) on 4 vCPUs (AMD EPYC), summing to 17 s.", "r²SCAN relaxation (4 atoms, 400 k-points, 5 steps): 9 s on 4 vCPUs (AMD EPYC).", "r²SCAN relaxation (4 atoms, 2,700 k-points, 3 steps): 8 s on 16 vCPUs (AMD EPYC).", "r²SCAN single point with band energies (4 atoms, 578 k-points, bands at 267 k-points): 14 s on 4 vCPUs (AMD EPYC).", "r²SCAN single point with density of states (4 atoms, 2,048 k-points): 16 s on 4 vCPUs (AMD EPYC).", "r²SCAN+SOC single point with density of states (4 atoms, 2,048 k-points): 14 s on 16 vCPUs (AMD EPYC).", "Together these used 10 vCPU-minutes."]}}